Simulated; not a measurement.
{"formula": "Sr2GaAlSe5", "space_group": "Cmc2_1", "property": "point defect", "of": {"defect": "Ga vacancy"}, "method": {"name": "r²SCAN+rVV10 supercell at one k-point, searched from several starting structures in PBEsol, corrected for its size, and set against HSE06's band edges", "program": "VASP 6.6.1, with our DFT code for the band edges and the permittivity, and pydefect 0.10.1 for the correction", "known_error": "This sort of defect wasn't checked systematically, but donors' levels deeper than 0.1 eV were 0.4 eV from measured ones on average, and anion vacancies' 0.6 eV, and localised holes were up to 0.8 eV too deep; formation energies were 0.5 eV off for Schottky and Frenkel pairs, nearly all in halides, and a like calculation of neutral oxygen vacancies was 0.8 eV off."}, "notes": ["Charges from +3 to −3 were calculated, in a supercell of 54 atoms whose images lie 11.0 Å apart. There, at one mean-value k-point, away from Γ, VASP relaxed 46 defect structures with PBEsol, and then, with r²SCAN+rVV10, the best at each charge that the defect held. A relaxation stops, often at its first step in the second functional, once it is predicted to gain under 4 meV more in the first or 8 meV in the second, and that gain is counted. One that runs out of steps may have up to 50 meV left. The size correction (after Kumagai and Oba) uses a static permittivity of 12.5 to 16.3 by axis.", "The remaining notes are on the crystal's structure and ground state.", "The gap in r²SCAN+rVV10 is typically 20 to 30% too narrow, by our tests."], "caution": "Some of these results are doubtful; see the notes after them.", "values": {"host_band_gap_eV": 2.27, "stable_charges": [3, 1, -1, -2, -3], "further_charges_may_be_stable": true, "transition_levels": [{"charges": "+3/+1", "above_valence_band_eV": 0.47, "below_conduction_band_eV": 1.8}, {"charges": "+1/-1", "above_valence_band_eV": 0.65, "below_conduction_band_eV": 1.62}, {"charges": "-1/-2", "above_valence_band_eV": null, "below_conduction_band_eV": null}, {"charges": "-2/-3", "above_valence_band_eV": 1.6, "below_conduction_band_eV": 0.67}], "formation_energy_with_fermi_level_at_valence_band_top_eV": {"+3": 0.07, "+1": 1.0, "0": 2.03, "-1": 2.31, "-2": 3.61, "-3": 5.21}, "formation_energy_with_fermi_level_in_mid_gap_eV": 1.17, "growth_for_these_energies": {"favours_the_defect": "most", "chemical_potentials_from_elements_at_0_K_eV": {"Ga": -1.94}, "in_equilibrium_with": ["the phases into which the crystal would decompose, in its place", "elemental Se", "solid SrSe from the Materials Project", "solid SrGa₂Se₄ from OQMD"]}, "opposite_growth": {"chemical_potentials_from_elements_at_0_K_eV": {"Ga": -0.19}, "in_equilibrium_with": ["the phases into which the crystal would decompose, in its place", "solid SrSe from the Materials Project", "solid SrGa₂Se₄ from OQMD", "solid GaSe from the Materials Project"], "adds_to_formation_energy_eV": 1.75}, "unpaired_electrons": {"+3": 0, "+1": 0, "-1": 0, "-2": 1, "-3": 0}, "capture_of_a_carrier": {"charge_before": 1, "captures": "electron", "zero_phonon_line_eV": 1.24, "relaxation_energy_eV": 0.88, "mean_phonon_energy_meV": 18, "huang_rhys_factor": 47.9, "classical_barrier_to_nonradiative_capture_eV": 0.04, "emission_peak_if_radiative_eV": null, "emission_width_at_300_K_eV": null}}, "structure": {"cell": {"a": 3.889, "b": 18.713, "c": 12.404}, "sites": [["Sr", "4a", 0, 0.1156, 0], ["Sr", "4a", 0, 0.1231, 0.3794], ["Ga", "4a", 0, 0.4371, 0.2329], ["Al", "4a", 0, 0.2265, 0.6575], ["Se", "4a", 0, 0.0429, 0.6222], ["Se", "4a", 0, 0.2835, 0.0216], ["Se", "4a", 0, 0.3114, 0.2926], ["Se", "4a", 0, 0.3525, 0.687], ["Se", "4a", 0, 0.4956, 0.4007]], "relaxed_in": "r²SCAN+rVV10", "starting_structure": "a calculated one from the Alexandria database"}, "ground_state": {"method": "r²SCAN+rVV10", "program": "our DFT code", "energy_above_hull_meV_per_atom": 67, "magnetic_order": "none"}, "notes_on_the_results": {"notes": ["Aligned by the mean electrostatic potential, HSE06's valence-band top lies 0.32 eV below r²SCAN+rVV10's, and its conduction-band bottom 0.17 eV above r²SCAN+rVV10's, whose gap is 1.77 eV with the supercell's settings. Unless it is said below, a deep level stays put while those edges move, so its depth changes by that edge's shift.", "The level (+3/+1) takes more than one electron at once, and there the charge +2 lies at most 0.47 eV higher (which is what a free hole adds to the charge of +1), so the size of any negative U isn't known. The level (+1/−1) takes more than one electron at once (negative U), and there the charge 0 lies 0.37 eV higher. The level (−1/−2) isn't settled, since if the localised hole comes out too deep, it comes out too near the valence band. The crossing (−1/−3) doesn't depend on that, and lies 1.45 eV above the valence-band top. At the level (−2/−3) the hole is localised on a single Se (one with 4 Sr neighbours), though it is at the point of spreading. Its energy is taken from the orbital that it empties, in the distorted cell with that orbital filled, since r²SCAN would spread it out, and moves with the valence-band top from r²SCAN to HSE06.", "At a charge of −3, its 4 nearest Se (at first 2.35 to 2.46 Å away) move by up to 0.4 Å outwards and 0.2 Å inwards. At a charge of −1, one Se atom nearby moves 1.0 Å towards the site, and then has 1 Se at 2.43 Å and 1 Ga at 2.49 Å, while one other Se atom moves 0.6 Å towards the site. At a charge of +1, one Se atom nearby moves 1.6 Å towards the site, and then has 2 Se at 2.37 to 2.41 Å. At a charge of +3, one Se atom nearby moves 2.3 Å, into the empty site, and then has 2 Se at 2.38 Å, and 5 atoms have between them formed 3 Se–Se bonds of 2.38 to 2.51 Å. At a charge of −2 the defect has the localised hole. 62% of its orbital is on one Se, with 7% on another Se nearby. The first Se's 4 bonds to Sr, of 2.97 Å, lengthen by 0.11 Å.", "These energies put the crystal 67 meV per atom above its competing phases of other formulas, so it is taken as level with them, which narrows the chemical potentials' range or fixes them.", "At a charge of +1 the defect can capture an electron from the conduction-band bottom, which frees 1.24 eV. The atoms then move, by 9.1 amu^½ Å in mass-weighted distance, and give 0.88 eV to phonons, so the emission peaks at 0.36 eV. Of that relaxation, 0.15 eV is the correction for the cell's size, mostly for the ions' polarisation beyond it. The motion and its forces are only those within the cell. By the forces that set off that motion, the phonons' mean energy is 18 meV, and so the Huang–Rhys factor is 48. That makes the band 0.30 eV wide at half its height in the cold, and 0.51 eV at 300 K. The two states' parabolas cross 0.04 eV up, which is the classical barrier to capture without light. Any error in HSE06's gap passes into these energies. This capture is at the level (+1/0), 1.03 eV above the valence-band top and 1.24 eV below the conduction-band bottom. That isn't among the levels above, since the state at a charge of 0 misses being stable by 0.37 eV where it comes nearest. In that state, with one unpaired electron and 81% of the atoms' spin on two Se, one Se atom nearby moves 1.4 Å towards the site, and then has 1 Se at 2.37 Å. Stiff modes rule the phonons' mean energy, so the Huang–Rhys factor is a lower bound. By these energies so much of what the capture frees goes to phonons that it would hardly give light, so its peak and width are only for information. In our tests in GaN, this method's emission peaks were 0.15 to 0.9 eV too low.", "At a charge of +3 at least one starting structure didn't settle, or rearranged the whole cell, and is left out. At a charge of −1 or above, the vacancy's holes can bond the anions around it in many ways. So further starting structures brought those anions together, or moved one towards the empty site. The most promising new structures, if any, were also relaxed in r²SCAN+rVV10, and count where it finds them clearly lower. A still lower one isn't ruled out.", "These numbers aren't settled, and are only for information. Counted from the valence-band top, the runs put the level (−1/−2) at 1.31 eV.", "With the Fermi level less than 0.53 eV below the conduction-band bottom its energy is below zero, so it would form until it had pushed the Fermi level back. No growth is in equilibrium with so unstable a crystal. Its own atoms' chemical potentials are on average 0.07 eV higher than those that are used, and one element's may be many times that, which would shift the formation energies, but not the levels.", "The charge −2 is stable by only 0.15 eV, which is within this method's error, so it may not be stable at all. Only the nearest neighbours are listed, so longer bonds may be left out."]}, "run_times": {"this_property": ["Our DFT code, r²SCAN single point, 2 runs (18 atoms): 13 s (20 k-points) and 39 s (80 k-points) on 4 vCPUs (AMD EPYC).", "Our DFT code, r²SCAN single point with band energies (18 atoms, 20 k-points, bands at 48 k-points): 17 s on 16 vCPUs (AMD EPYC).", "Our DFT code, r²SCAN single point with band energies, 2 runs (18 atoms): 20 s (20 k-points, bands at 8 k-points) and 31 s (81 k-points, bands at 4 k-points) on 4 vCPUs (AMD EPYC).", "Our DFT code, HSE06 single point with band energies (18 atoms, 20 k-points, bands at 1 k-point): 3.3 min on 16 vCPUs (AMD EPYC).", "Our DFT code, r²SCAN DFPT Γ-point phonons, permittivity and Born charges with their ground state (18 atoms, 40 k-points, further k-points of its own for the field's response): 2.8 min on 16 vCPUs (AMD EPYC).", "pydefect, finite-size charge corrections, 57 runs: 2 to 6 s each on 4 vCPUs, summing to 2.4 min.", "Its runs, timed or not, include those on the perfect crystal, and any on an element, but not those behind its hull of competing phases."]}}